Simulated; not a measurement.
{"material": "amorphous Sn₆₂In₃₈ oxide", "nominal_atomic_percent": {"In": 13.52, "O": 64.41, "Sn": 22.06}, "how_its_cells_were_made": "The learned potential PET-MAD-S 1.6 cooled 6 melts of about 103 atoms (starting temperature 3400 to 3700 K) at 75 to 82 K/ps, with its pressure corrected to DFT's, to 45% of their starting temperature, and then to 300 K in a few ps. VASP, in r²SCAN+rVV10 without spin, then relaxed each glass's atoms and volume at 0 K. Springs kept the hot anions from pairing. So fast a quench leaves more disorder than a real glass has, and the composition may really crystallise or unmix.", "cells": 6, "density": {"method": "The volume that VASP's r²SCAN+rVV10 gave after the learned potential's quench.", "known_error": "It was 4% from the measured density (root mean square) in 45 oxide glasses and dense films.", "g_per_cm3": 6.74}, "thermal_conductivity": {"method": "Calculated by the harmonic theory of Allen and Feldman, in r²SCAN+rVV10 without spin, by our plane-wave PAW DFT code. That relaxed each cell's atoms again at its volume, to 0.003 eV/Å, and found its force constants by perturbation theory, at 500 eV and Γ. They were interpolated to 4×4×4 wavevectors, with the long-ranged forces of the Born charges. A mode's diffusivity sums its couplings to the others by the heat flux, and we gave that sum's delta function a Gaussian's standard deviation of 1 to 1.1 meV, which is four spacings of the lower half of the modes. The modes have Bose–Einstein statistics, and the structure is frozen at every temperature. Anharmonicity, the long free paths of sound waves, any electrons' heat and a film's interfaces are left out.", "known_error": "It usually reads low, and it failed its check on films. For about 55 bulk oxide glasses at room temperature, it gave a median 0.8 of the measured value, and 0.65 to 1.1 for eight in ten. About a quarter of those were measured as diffusivities, which we multiplied by our own heat capacities. For 19 oxide and nitride films the median was 0.8 too, but that range was 0.5 to 1.6, and it predicted the changes between one laboratory's films no better than assuming none. In–Zn and In–Ga–Zn oxides read 0.45 to 0.75, and no oxide of Hf or Zr could be checked. Other temperatures are nearly unchecked, and the cold values can be much lower still, as Si₃N₄'s was at 100 K.", "numerical_tests": "In tests on three to fourteen oxide cells each, other k-points, a higher cutoff or HSE06 moved the value at 300 K by under 2%. Twice the atoms moved Al₂O₃'s by 2%, and SiO₂'s by −1 ± 8%. VASP's force constants, with our own sum, agreed within 3% in two cells.", "at_300_k_w_per_m_k": 0.814, "its_standard_error_over_the_cells": 0.01, "by_cell_at_300_k_w_per_m_k": {"1": 0.775, "2": 0.82, "3": 0.804, "4": 0.862, "5": 0.774, "6": 0.848}, "thermal_diffusivity_at_300_k_mm2_per_s": 0.329, "by_temperature_w_per_m_k": {"100 K": 0.442, "150 K": 0.589, "200 K": 0.691, "250 K": 0.763, "300 K": 0.814, "400 K": 0.876, "500 K": 0.91, "600 K": 0.93}}, "minimum_thermal_conductivity": {"method": "Cahill and Pohl's formula, for comparison, with the speeds of sound from Voigt's averages of VASP's r²SCAN+rVV10 elastic constants. For those a learned potential proposed how the ions follow a strain.", "known_error": "For about 75 oxides and nitrides, the value at 300 K was a median 1.0 times the measured one, and 0.7 to 1.6 for eight in ten. Such cells' Young's moduli average about a fifth under the measured ones, so the speeds are probably a tenth low.", "longitudinal_and_transverse_speeds_km_per_s": [5.08, 2.58], "at_300_k_w_per_m_k": 0.93, "at_high_temperature_w_per_m_k": 1.0}, "thermodynamics": {"method": "Our harmonic sums over the same r²SCAN+rVV10 modes of our DFT code, at constant volume.", "known_error": "They weren't checked against measurements. They leave out anharmonicity, expansion, the glass transition and the configurational entropy.", "heat_capacity_j_per_g_k": {"100 K": 0.157, "150 K": 0.233, "200 K": 0.291, "250 K": 0.335, "300 K": 0.367, "400 K": 0.408, "500 K": 0.43, "600 K": 0.444}, "vibrational_entropy_at_300_k_j_per_k_and_mole_of_atoms": 20.6, "zero_point_energy_mev_per_atom": 66.0}, "vibrations": {"method": "Our sums over the same harmonic r²SCAN+rVV10 modes and Allen–Feldman diffusivities of our DFT code, with the cells pooled. A participation ratio is 1 where all atoms share a mode's energy equally.", "known_error": "They weren't checked against measurements. In four cells of various glasses, VASP's wavenumbers agreed within about 5 cm⁻¹ (root mean square). So small a cell describes the lowest band poorly, and overstates a localised mode's participation ratio.", "columns": ["per cent of the modes", "their mean diffusivity in mm²/s", "per cent of the conductivity at 300 K", "their mean participation ratio at Γ", "per cent of the infrared intensity at Γ, by the Born charges of every cell"], "by_wavenumber_per_cm": {"0 to 50": [1.7, 0.876, 5.9, 0.14, 0.3], "50 to 100": [8.0, 0.503, 15.8, 0.26, 1.1], "100 to 150": [10.6, 0.442, 18.1, 0.3, 2.3], "150 to 200": [9.6, 0.397, 14.3, 0.37, 4.6], "200 to 250": [9.4, 0.314, 10.6, 0.38, 7.1], "250 to 300": [7.6, 0.235, 6.2, 0.36, 6.9], "300 to 350": [6.2, 0.209, 4.2, 0.32, 9.9], "350 to 400": [6.0, 0.218, 4.0, 0.27, 9.8], "400 to 450": [6.1, 0.247, 4.3, 0.26, 13.7], "450 to 500": [6.4, 0.272, 4.6, 0.28, 12.8], "500 to 550": [6.3, 0.271, 4.1, 0.27, 10.0], "550 to 600": [6.2, 0.243, 3.3, 0.26, 8.2], "600 to 650": [5.5, 0.225, 2.5, 0.22, 5.6], "650 to 700": [4.9, 0.175, 1.5, 0.16, 3.8], "700 to 750": [3.4, 0.097, 0.5, 0.1, 2.7], "750 to 800": [1.8, 0.038, 0.1, 0.04, 1.0], "800 to 850": [0.3, 0.007, 0.0, 0.02, 0.3]}}, "dielectric_response": {"method": "Perturbation theory in r²SCAN+rVV10 by our DFT code, on a shifted 2×2×2 mesh, with the ions' part from the harmonic modes at Γ. One soft mode can dominate that part in a cell, so these are medians over every cell.", "known_error": "These weren't themselves checked against measurements. In 356 oxide cells both constants were a median 2% above those of a method in VASP, whose static constant erred by about 25% against measured oxides. That one was 1.6 to 1.8 times too high for five of nine films with much La or Zr, and only 0.4 to 0.6 of the four highest measured constants, those of Nb₂O₅, SrTa₂O₆, LaLuO₃ and a bismuth borate.", "electronic_dielectric_constant": 4.42, "static_dielectric_constant": 16.2, "mean_born_charges_e": {"In": 3.37, "O": -2.1, "Sn": 4.09}}, "run_times": ["r²SCAN+rVV10 relaxation, perturbation theory with a field and Allen–Feldman sums in our DFT code, 6 runs (101 to 104 atoms): 658 to 874 s each on 16 vCPUs (AMD EPYC)."]}